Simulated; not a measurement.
{"property": "binding energies and charge levels of a defect pair", "host": "zinc-blende CdTe", "formula": "CdTe", "space_group": "F-43m", "defect": "As on a site of Te next to As on a site of Te", "symbol": "As_Te–As_Te", "method": "The defects' values and the gaps are calculated by DFT, and not measured. The main ones are the hybrid HSE06's, with r²SCAN's beside them where those were obtained. The program is the DFT code (and for some runs version 0.2.0), a plane-wave PAW code, at 420 eV, with one mean-value k-point in each supercell. In every functional the cell is held at r²SCAN's lattice, and the host's sites and the distances between them are r²SCAN's. At each charge r²SCAN relaxed many starts in the small cell (sites, bonds made or broken, spins and random moves), and the best of those in the main cell. HSE06 then relaxed the best few at the charges that might be stable, with further starts where a carrier might settle on one atom. Charged cells have Kumagai and Oba's correction (Phys. Rev. B 89, 195205), by our own code, with the static permittivity. Band edges are the perfect crystal's in the same functional, a hybrid's from a coarse mesh plus r²SCAN's change to a fine one, and they aren't shifted to the measured gap. As a check of the size, r²SCAN's lowest structures were relaxed again in the large cell. There is no spin–orbit coupling, dispersion term or vibrational energy. Each run's spin is collinear and fixed. Open shells with no net spin were tried only on dangling bonds in a covalent crystal, or where some moments had turned over by themselves. Holes on separate anions were mostly tried only with parallel spins, so their net spin is undecided.", "known_error": "Against 60 measured levels of pairs, most of them in Si and none a deep one in an oxide, this method's HSE06 missed by 0.09 eV on average and by at most 0.42, so close levels or spins may be in the wrong order, and 14 of the 60 came out metastable or at or beyond a band's edge. Against 18 measured binding energies HSE06 missed by 0.21 eV on average and by at most 0.74, nearly always binding too strongly. Other functionals' values weren't checked against measurements. Levels in wide-gap oxides and nitrides are probably less sure, since they move with the share of exact exchange. The large cell moved about 95% of r²SCAN's levels and bindings by 0.09 eV or less, though it tends to move a layered host's further. Searching 61 defects again, with three times the random moves, found a lower state in HSE06 for 5 of them, by 0.2 to 0.5 eV, and at 7 of 183 stable charges.", "definitions": "The two parts are nearest neighbours of their kinds of site, and an interstitial lies beside its partner or on an atom beside it. A binding energy is the separate parts' energy less the pair's, so it's positive where they attract. At a fixed charge the parts share it in the cheapest way that their counted states allow, which may leave a hole (h⁺) or an electron (e⁻) to the crystal. At a given Fermi level each has its own stable charge, and electrons come and go at that level. A neutral defect is the lowest of its neutral state and its charged ones with their carriers given to the crystal, at the band's edge or self-trapped. Each charge has the lowest sites, shape and spin that were found for it, so a level may join states on unlike sites. Levels are thermodynamic. Stable charges, structures and unlabelled values are HSE06's. A level at or just beyond an edge is of a localised state, and may lie inside the real gap, above all where HSE06's is too narrow. Another functional's values are for the same charges, from its own valence band, and may lie outside its own gap. They're left out where no such state was obtained in it, or its lowest isn't counted. A state isn't counted if a carrier has over 30% of its weight spread on the far half of the atoms, so shallow, hydrogen-like levels are missing, and such a donor or acceptor shows as charged across the gap. Nor is one in which the host breaks down at an extreme charge, by joining its anions with more holes than the parts bring or by further atoms leaving their sites, though most that have a milder charge's shape do count, as do most pairs with v_O at +2. Such states weren't searched in full. A state's energy is its cell's less the perfect cell's, with its electrons exchanged at the valence band's top and no reservoir for its atoms. Its nearest atoms are in Å from its middle. An atom's moment is the spin in its share of the cell, which can be a neighbour's dangling bond's. A small v is a vacancy.", "notes_with_values_in_HSE06_unless_they_name_another_method": ["Some of these results are doubtful; see the notes after them."], "band_gap_eV": {"HSE06": 1.51, "r2SCAN": 1.17}, "binding_energies": {"at_fixed_charge": [{"reaction": "As_Te(+1) + As_Te(+1) → As_Te–As_Te(+2)", "binding_eV": {"HSE06": 0.77}}, {"reaction": "As_Te(0) + As_Te(+1) → As_Te–As_Te(+1)", "binding_eV": {"HSE06": 0.81}}, {"reaction": "As_Te(-1) + As_Te(0) → As_Te–As_Te(-1)", "binding_eV": {"HSE06": 0.12}}, {"reaction": "As_Te(-1) + As_Te(-1) → As_Te–As_Te(-2)", "binding_eV": {"HSE06": -0.31, "r2SCAN": -0.3, "r2SCAN_in_the_large_cell": -0.3}}], "by_fermi_level_in_HSE06": [{"fermi_level": "the valence band's top", "reaction": "As_Te(+1) + As_Te(+1) → As_Te–As_Te(+2)", "binding_eV": {"HSE06": 0.77}}, {"fermi_level": "mid-gap", "reaction": "As_Te(-1) + As_Te(-1) → As_Te–As_Te(-2)", "binding_eV": {"HSE06": -0.31}}, {"fermi_level": "the conduction band's bottom", "reaction": "As_Te(-1) + As_Te(-1) → As_Te–As_Te(-2)", "binding_eV": {"HSE06": -0.31}}], "between_neutral_defects_in_HSE06": {"binding_eV": {"HSE06": 0.45}, "with_their_carriers_in_the_crystal": []}}, "stable_charges_in_HSE06": [2, 1, -1, -2], "charge_transition_levels": [{"transition": "(+2/+1)", "above_valence_band_eV": {"HSE06": 0.19, "r2SCAN": -0.16, "r2SCAN_in_the_large_cell": -0.14}, "below_conduction_band_in_HSE06_eV": 1.32}, {"transition": "(+1/-1)", "above_valence_band_eV": {"HSE06": 0.54, "r2SCAN": 0.14, "r2SCAN_in_the_large_cell": 0.14}, "below_conduction_band_in_HSE06_eV": 0.98}, {"transition": "(-1/-2)", "above_valence_band_eV": {"HSE06": 0.58, "r2SCAN": 0.43, "r2SCAN_in_the_large_cell": 0.4}, "below_conduction_band_in_HSE06_eV": 0.93}], "levels_of_metastable_charges_between": [{"transition": "(+1/0)", "above_valence_band_eV": {"HSE06": 0.59, "r2SCAN": 0.15}, "below_conduction_band_in_HSE06_eV": 0.92}, {"transition": "(0/-1)", "above_valence_band_eV": {"HSE06": 0.48, "r2SCAN": 0.12}, "below_conduction_band_in_HSE06_eV": 1.03}], "parts_alone": {"As_Te": {"stable_charges_in_HSE06": [1, -1], "charge_transition_levels": [{"transition": "(+1/-1)", "above_valence_band_eV": {"HSE06": 0.19}, "below_conduction_band_in_HSE06_eV": 1.32}], "levels_of_metastable_charges_between": [{"transition": "(+1/0)", "above_valence_band_eV": {"HSE06": 0.23}, "below_conduction_band_in_HSE06_eV": 1.28}, {"transition": "(0/-1)", "above_valence_band_eV": {"HSE06": 0.15}, "below_conduction_band_in_HSE06_eV": 1.36}]}}, "states": [{"method": "HSE06", "charge": 4, "stable_for_fermi_levels_eV": null, "net_spin_μB": 0, "structure": "One As lies 0.57 Å from a 4-fold site of Te, with 1 As at 2.43 Å and 3 Cd at 2.62 to 2.67 Å. One As lies between the sites, with 1 As at 2.43 Å and 2 Te at 2.65 Å. A 4-fold site of Te is empty, 4.20 Å from the As and 2.47 Å from the As. Those two atoms are 2.43 Å apart. Of the host's other atoms, these have drawn apart: Te–Cd from 2.84 to 3.84 Å and Cd–Te from 2.84 to 3.85 Å.", "energy_eV": {"HSE06": 4257.068}, "of_which_Kumagai_Oba_correction_eV": 1.28}, {"method": "HSE06", "charge": 3, "stable_for_fermi_levels_eV": null, "net_spin_μB": 1, "structure": "One As lies 0.65 Å from a 4-fold site of Te, with 1 As at 2.40 Å and 3 Cd at 2.61 to 2.70 Å. One As lies between the sites, with 1 As at 2.40 Å, 1 Te at 2.62 Å and 1 Cd at 3.37 Å. A 4-fold site of Te is empty, 4.10 Å from the As and 2.25 Å from the As. Those two atoms are 2.40 Å apart. Of the host's other atoms, these have drawn apart: Cd–Te from 2.84 to 3.74 Å. Its largest moments, in μB, are 0.68 on As.", "energy_eV": {"HSE06": 4257.073}, "of_which_Kumagai_Oba_correction_eV": 0.697}, {"method": "HSE06", "charge": 2, "stable_for_fermi_levels_eV": [0.0, 0.19], "net_spin_μB": 0, "structure": "One As lies between the sites, with 1 As at 2.45 Å and 3 Cd at 2.58 to 2.68 Å. One As lies between the sites, with 1 As at 2.45 Å, 2 Cd at 2.63 to 2.87 Å and 1 Te at 2.68 Å. A 4-fold site of Te is empty, 3.59 Å from the As and 2.00 Å from the As. A 4-fold site of Te is empty, 1.18 Å from the As and 3.63 Å from the As. The two empty sites are 4.64 Å apart. Those two atoms are 2.45 Å apart.", "energy_eV": {"HSE06": 4257.003}, "of_which_Kumagai_Oba_correction_eV": 0.284, "nearest_atoms": ["As 0.00 0.79 -0.87", "As -0.96 -0.55 0.93", "Cd 2.45 0.18 -0.33", "Cd -0.87 -0.04 3.51", "Cd -1.13 3.06 -0.05", "Te -2.94 1.21 1.36", "Cd -1.16 -0.18 -3.08", "Cd -1.60 -3.13 -0.14", "Cd 2.52 3.55 -3.70", "Cd 2.54 -3.80 3.65", "Te -3.20 -1.82 -1.99"], "next_state_found": {"method": "HSE06", "higher_by_eV": {"HSE06": 0.25}, "net_spin_μB": 0, "structure": "One As lies between the sites, with 1 As at 2.30 Å and 3 Cd at 2.75 to 2.87 Å. One As lies between the sites, with 1 As at 2.30 Å and 3 Cd at 2.75 to 2.93 Å. A 4-fold site of Te is empty, 3.52 Å from the As and 1.37 Å from the As. A 4-fold site of Te is empty, 1.40 Å from the As and 3.57 Å from the As. The two empty sites are 4.64 Å apart. Those two atoms are 2.30 Å apart."}}, {"method": "HSE06", "charge": 1, "stable_for_fermi_levels_eV": [0.19, 0.54], "net_spin_μB": 1, "structure": "One As lies between the sites, with 1 As at 2.40 Å and 3 Cd at 2.68 to 2.74 Å. One As lies between the sites, with 1 As at 2.40 Å and 3 Cd at 2.69 to 2.77 Å. A 4-fold site of Te is empty, 1.26 Å from the As and 3.57 Å from the As. A 4-fold site of Te is empty, 3.57 Å from the As and 1.27 Å from the As. The two empty sites are 4.64 Å apart. Those two atoms are 2.40 Å apart. Its largest moments, in μB, are 0.36 on As, 0.32 on As and 0.11 on Cd.", "energy_eV": {"HSE06": 4257.192}, "of_which_Kumagai_Oba_correction_eV": 0.053, "nearest_atoms": ["As -0.85 -0.29 0.85", "As 0.85 -0.30 -0.85", "Cd 0.14 -1.36 3.10", "Cd 3.11 -1.36 0.14", "Cd -0.14 -1.36 -3.11", "Cd -3.10 -1.36 -0.14", "Cd -0.02 2.18 0.02", "Cd -3.65 2.31 3.64", "Cd 3.65 2.31 -3.65"], "next_state_found": {"method": "HSE06", "higher_by_eV": {"HSE06": 0.46}, "net_spin_μB": 1, "structure": "One As lies between the sites, with 1 As at 2.43 Å and 2 Cd at 2.55 to 2.89 Å. One As lies 0.49 Å from a 4-fold site of Te, with 1 As at 2.43 Å and 3 Cd at 2.63 to 2.76 Å. A 4-fold site of Te is empty, 1.97 Å from the As and 4.39 Å from the As. Those two atoms are 2.43 Å apart. Its largest moments, in μB, are 0.68 on As."}}, {"method": "HSE06", "charge": 0, "stable_for_fermi_levels_eV": null, "net_spin_μB": 0, "structure": "One Te lies between the sites, with 1 As at 2.68 Å and 3 Cd at 2.88 to 3.08 Å. One As lies on a 4-fold site of Te, with 4 Cd at 2.54 to 2.61 Å. One As lies between the sites, with 3 Cd at 2.61 to 2.68 Å and 1 Te at 2.68 Å. A 4-fold site of Te is empty, 1.02 Å from the Te and 3.66 Å from the As. A 4-fold site of Te is empty, 3.69 Å from the Te, 4.70 Å from the As and 1.05 Å from the As. The two empty sites are 4.64 Å apart.", "energy_eV": {"HSE06": 4257.78}, "of_which_Kumagai_Oba_correction_eV": 0}, {"method": "HSE06", "charge": -1, "stable_for_fermi_levels_eV": [0.54, 0.58], "net_spin_μB": 1, "structure": "One As lies on a 4-fold site of Te, with 4 Cd at 2.61 to 2.69 Å. One As lies on a 4-fold site of Te, with 4 Cd at 2.61 to 2.69 Å. Those two atoms are 4.41 Å apart. Its largest moments, in μB, are 0.29 on As and 0.29 on As.", "energy_eV": {"HSE06": 4258.265}, "of_which_Kumagai_Oba_correction_eV": 0.131, "nearest_atoms": ["As 0.00 -1.56 -1.56", "As 0.00 1.56 1.56", "Cd 1.49 -3.11 -0.09", "Cd 1.49 -0.09 -3.11", "Cd 1.49 3.11 0.09", "Cd 1.49 0.08 3.11", "Cd -1.62 3.04 3.05", "Cd -1.62 -3.04 -3.05", "Cd -1.54 0.00 0.00"], "next_state_found": {"method": "HSE06", "higher_by_eV": {"HSE06": 0.02}, "net_spin_μB": 1, "structure": "One As lies on a 4-fold site of Te, with 4 Cd at 2.60 to 2.63 Å. One As lies on a 4-fold site of Te, with 4 Cd at 2.62 to 2.89 Å. Those two atoms are 4.54 Å apart. Its largest moments, in μB, are 0.49 on As and 0.13 on As."}}, {"method": "HSE06", "charge": -2, "stable_for_fermi_levels_eV": [0.58, 1.51], "net_spin_μB": 0, "structure": "One As lies on a 4-fold site of Te, with 4 Cd at 2.58 to 2.61 Å. One As lies on a 4-fold site of Te, with 4 Cd at 2.58 to 2.61 Å. Those two atoms are 4.55 Å apart.", "energy_eV": {"HSE06": 4258.846}, "of_which_Kumagai_Oba_correction_eV": 0.44, "nearest_atoms": ["As 0.00 1.61 -1.60", "As 0.00 -1.61 1.60", "Cd 1.46 -3.11 3.11", "Cd 1.46 3.11 -3.11", "Cd -1.52 0.15 -3.09", "Cd -1.53 -0.16 3.09", "Cd -1.53 -3.10 0.15", "Cd -1.53 3.09 -0.14", "Cd 1.29 0.00 0.00"]}], "search": {"charges_tried": [-4, -3, -2, -1, 0, 1, 2, 3, 4, 5, 6], "r2SCAN_relaxations_in_the_small_cell": 534, "r2SCAN_relaxations_in_the_main_cell": 60, "HSE06_relaxations": 38}, "host_crystal": {"lattice": "relaxed in r²SCAN", "primitive_cell_Å": ["3.2787 -3.2787 0.0000", "-3.2787 0.0000 -3.2787", "3.2787 3.2787 0.0000"], "atoms_Å": ["Cd 0.0000 0.0000 0.0000", "Te 1.6394 -1.6394 -1.6393"], "static_permittivity_in_r2SCAN_xx_yy_zz": [10.7, 10.7, 10.7], "supercells": {"small": {"atoms": 64, "nearest_image_Å": 13.1}, "main": {"atoms": 216, "nearest_image_Å": 19.7, "matrix": [[-3, -6, -3], [-3, 0, 3], [-3, 0, -3]], "k_point": [0.23, -0.23, -0.25]}, "large": {"atoms": 304, "nearest_image_Å": 24.1}}}, "notes_on_the_results": {"notes_with_values_in_HSE06_unless_they_name_another_method": ["As_Te–As_Te(0) has more of the host's atoms off their sites than at -2, so its further carriers may be held by the rearranged host as much as by the defect.", "For As_Te–As_Te(-1), 1 of 6 relaxations in HSE06 gave no result, so a lower state may be missing.", "For As_Te–As_Te(+1), 3 of 8 relaxations in HSE06 gave no result, so a lower state may be missing.", "As_Te(+1) has more of the host's atoms off their sites than at -1, so its further carriers may be held by the rearranged host as much as by the defect."]}, "run_times": ["search of many r²SCAN relaxations, four at a time, in the small cell, 13 runs (64 atoms): 1,248 to 5,931 s each on 16 vCPUs (AMD EPYC).", "r²SCAN relaxation, in the main cell, 61 runs: 7 to 47 s each on one H100.", "HSE06 band edges, in the primitive cell (2 atoms): 16 s on 32 vCPUs (AMD EPYC).", "r²SCAN band edges, in the primitive cell, 2 runs (2 atoms): 8 to 29 s each on 32 vCPUs (AMD EPYC).", "HSE06 relaxation, in the main cell, 35 runs: 29 to 244 s each on one H100.", "HSE06 relaxation, in the main cell, which ended unfinished, 4 runs: 236 to 287 s each on 16 vCPUs (AMD EPYC).", "HSE06 run in the DFT code that was repeated with more memory, which ended unfinished, 4 runs: 579 to 5,333 s each on 60 vCPUs (AMD EPYC, Intel Xeon).", "r²SCAN relaxation, in the large cell, 7 runs: 12 to 40 s each on one H100."]}